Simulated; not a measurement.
{"formula": "HfTi3", "space_group": "Pmmn", "property": "magnetic ground state among collinear orders", "method": {"name": "r²SCAN", "program": "dft", "known_error": "On metals with no moment on V to Ni or in an f shell in our tests, it told rightly whether a magnet has a net moment or is an antiferromagnet in 4 of 7, gave moments to 7 of 18 that have no magnetic order, and made weak magnets' moments several times too large. Its competing phases and elements may have used any of our builds. Put on one zero, their energies agreed within 0.13 meV per atom in nine of ten, but about one magnetic run in fifty ended in another state."}, "notes": ["The values leave out spin–orbit coupling."], "structure": {"origin_choice": 2, "cell": {"a": 4.73, "b": 6.012, "c": 5.228}, "sites": [["Hf", "2a", 0.25, 0.25, 0.1584], ["Ti", "2b", 0.25, 0.75, 0.1846], ["Ti", "4e", 0.25, 0.0039, 0.6604]], "relaxed_in": "r²SCAN", "starting_structure": "a calculated one from the Open Quantum Materials Database"}, "values": {"magnetic_order": "none", "kind_of_order_is_decided_in_this_method": true, "net_moment_μB_per_formula_unit": 0.0}, "ground_state": {"method": "r²SCAN", "program": "dft", "energy_above_hull_meV_per_atom": 44}, "notes_on_the_results": {"notes": ["No lower state came from starting with parallel or opposed spins."]}}